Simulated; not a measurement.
{"formula": "Sc6GeSb2Se3", "space_group": "C2/m", "property": "Bader charges", "method": {"name": "r²SCAN, with Bader's analysis of the density", "program": "our DFT code", "known_error": "In our tests on over 100 crystals, our DFT code's and VASP's mean charges of an element differed by 0.01 e in the median, and by about 0.3 e at most, in perchlorates, where our DFT code's match a calculation with all the electrons."}, "notes": ["A Bader charge is not an oxidation state: in a salt it's usually smaller, and in an alloy it also counts how the atoms share the space.", "Our own script averages the atoms' charges, and gives any maximum of the density on a bond between two like atoms of a non-metal or metalloid to those atoms.", "Electrons between the atoms, as in an electride, count as an atom's unless the density has a maximum there.", "The values leave out spin–orbit coupling."], "structure": {"cell": {"a": 17.381, "b": 3.963, "c": 7.984, "beta": 103.39}, "sites": [["Sc", "4i", 0.1585, 0, 0.0717], ["Sc", "4i", 0.1614, 0, 0.5899], ["Sc", "4i", 0.4979, 0, 0.2333], ["Ge", "2a", 0, 0, 0], ["Sb", "4i", 0.3323, 0, 0.6652], ["Se", "2c", 0, 0, 0.5], ["Se", "4i", 0.3322, 0, 0.1649]], "relaxed_in": "r²SCAN", "starting_structure": "a calculated one from the Alexandria database"}, "values": {"mean_charges_e": {"Sc": 1.6, "Ge": -1.96, "Sb": -1.62, "Se": -1.47}, "mean_basin_volumes_Å3": {"Sc": 11.8, "Ge": 31.6, "Sb": 36.0, "Se": 31.0}}, "ground_state": {"method": "r²SCAN", "program": "our DFT code", "energy_above_hull_meV_per_atom": 33, "magnetic_order": "none"}, "run_times": {"this_property": ["Our DFT code, r²SCAN single point with Bader charges (12 atoms, 405 k-points): 23 s on 16 vCPUs (AMD EPYC)."]}}